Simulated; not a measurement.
{"subject": "a clean grain boundary", "material": "W (bcc)", "boundary": "Σ89 (994)[1-10] symmetric tilt boundary", "method": "Plane-wave PAW DFT in our DFT code, at 0 K, without vibrations or spin–orbit coupling. The cell is a periodic bicrystal of 102 atoms, with two equivalent boundaries about 12 Å apart. r²SCAN relaxed its atoms (to 0.01 eV/Å, from a shaken start in place of the program's test for saddles) and its third vector, with the other two held at r²SCAN's bulk lattice. The boundary's energy is the bicrystal's excess over the perfect crystal, on the same k-points in the plane. The work of separation is the energy to part one boundary into two faces in the same repeat, so it has no plastic work and no larger reconstruction. The faces are as the cut leaves them, and may keep part of the boundary. r²SCAN relaxed the faces on a coarser mesh, and their energy is on the bicrystal's. The values in PBEsol and RPBE are single points on r²SCAN's structures, scaled evenly to each method's own bulk volume. The bicrystal's mesh has 56 k-points, a Gaussian smearing of 0.15 eV is extrapolated to none, and the smooth cutoff's middle is 450 eV in r²SCAN, 450 eV in PBEsol and 450 eV in RPBE. The search for lower electronic states was on for these energies.", "search": "Potentials only proposed the structures. 2,530 trials, many with annealing, varied the grains' slide and the boundary's number of atoms, in repeats of up to 2 coincidence cells. Most ran on the learned potential NEP89, and the learned potential PET-MAD ranked the best. The first two searches, which were independent, ended on the same energy. r²SCAN relaxed 7 candidates, and this is the lowest that ended soundly, or the simplest within 0.003 J/m² plus 0.7% of it. The cut is the weakest that the potential found among 98 flat and wavy ones, with the two weakest compared in r²SCAN.", "lab_check": "This sort missed its lab check, of clean boundaries in metals. The median of three of our higher-energy boundaries stood for a polycrystal. The energies were measured hot, and ours are at 0 K. Works of separation are unchecked.", "our_tests": "These are of samples from all our crystals. Of 62 boundaries searched again, about three times as long and from other seeds, 4 fell by 3 to 5% in energy and no other by over 1%. In 30, grains 1.7 times as thick changed the energy by 1.3% on average (at most 6.5%), and the excess volume by 0.03 Å (10% of its mean). Relaxing 13 again, with no symmetry and the program's own tolerances and test for saddles, left 12 within 0.5%, while one grain of the other transformed. On six, VASP's r²SCAN was within 3% of our DFT code's in the work of separation, and in the energy within 4%, or 0.003 J/m² for a twin of 0.02.", "geometry": {"relation": "The upper grain is the lower one turned by 180° about the boundary's normal.", "disorientation_deg": 34.9, "lower_grain's_directions": {"x": "[1-10]", "y": "[22-9]"}, "r²SCAN_lattice_constants_A": [3.169, 3.169, 3.169], "in_series": ["symmetric tilt about [1-10], at 145.1° (the tilt angle, which is 0° on (001))"]}, "boundary_energy_J_m2": {"r²SCAN": 2.999, "PBEsol": 2.87, "RPBE": 2.674}, "work_of_separation_J_m2": {"r²SCAN": 4.75, "PBEsol": 4.96, "RPBE": 4.1}, "agreement": "The methods agree on the sign of the boundary's energy, and span 11% of r²SCAN's value. The methods agree on the sign of the work of separation, and span 18% of r²SCAN's value.", "r²SCAN_plain_faces": {"about": "r²SCAN relaxed the perfect crystal's slab, 14 Å thick or more and in its smallest repeat, at the flat cut on this plane that the potential found weakest. Where the grains' planes differ, it's the mean of their two slabs. The work to those faces is the work of that cleaving less the boundary's energy.", "work_of_cleaving_the_perfect_crystal_J_m2": 7.76, "work_of_separation_to_those_faces_J_m2": 4.76}, "r²SCAN_form": {"about": "A bond joins atoms within 3.83 Å. An atom is disturbed if its nearest shells, of twelve or more atoms, lie, as a root mean square, over a tenth of the shortest bond from their places in either grain. A hole's radius is the distance from its middle to the nearest nucleus. Counts are for one boundary.", "excess_volume_A3_per_A2": 0.32, "repeat_in_coincidence_cells": 1, "repeat's_area_A2": 67.0, "the_boundary's_plane_is": "no mirror or glide plane", "disturbed_atoms_per_nm2": 32.8, "net_bonds_missing_per_nm2": 14.9, "bonds_cut_in_separation_per_nm2": 55.2, "shortest_distances_A": {"bicrystal": {"W–W": 2.46}, "bulk": {"W–W": 2.74}}, "roomiest_hole's_radius_A": {"bicrystal": 2.17, "bulk": 1.77}}, "r²SCAN_sites": {"about": "The 12 most disturbed of the boundary's unlike sites, and then the bulk's.", "columns": ["element", "height_over_the_boundary_A", "in_each_repeat", "bonds", "shortest_bond_A", "mean_bond_A", "voronoi_volume_A3", "bader_charge_e"], "rows": [["W", 0.53, 1, 11, 2.51, 2.82, 16.0, -0.2], ["W", 0.52, 1, 11, 2.46, 2.78, 15.2, -0.22], ["W", -0.74, 1, 11, 2.46, 2.82, 15.9, -0.22], ["W", -0.79, 1, 12, 2.62, 2.91, 17.1, -0.06], ["W", 0.57, 1, 14, 2.74, 3.03, 17.8, -0.01], ["W", 0.56, 1, 14, 2.73, 2.99, 17.0, -0.02], ["W", -0.82, 1, 14, 2.74, 3.02, 17.4, -0.02], ["W", 1.03, 1, 14, 2.76, 3.1, 19.4, 0.1], ["W", -1.15, 1, 14, 2.71, 3.0, 17.6, 0.11], ["W", 0.92, 1, 15, 2.77, 3.08, 18.4, 0.18], ["W", 2.07, 1, 12, 2.58, 2.87, 16.1, -0.11], ["W", 1.82, 1, 12, 2.58, 2.87, 15.8, -0.13], ["W", "bulk", null, 14, 2.74, 2.93, 15.9, 0.0]]}, "r²SCAN_other_forms": [{"repeat_in_coincidence_cells": 2, "boundary_energy_J_m2": 2.997, "excess_volume_A3_per_A2": 0.31}, {"repeat_in_coincidence_cells": 2, "boundary_energy_J_m2": 3.001, "excess_volume_A3_per_A2": 0.27}], "r²SCAN_structure": {"about": "The relaxed bicrystal, in Cartesian Å. One boundary lies at z = 12.44, and the other at about 0.", "cell": [[4.482, 0.0, 0.0], [2.241, 14.948, 0.0], [0.0, 0.0, 24.877]], "atoms": ["W 2.24 6.13 0.52", "W 4.48 12.92 0.53", "W 4.48 4.58 0.56", "W 2.24 11.35 0.57", "W 2.24 3.00 0.92", "W 4.48 9.80 1.03", "W 4.48 1.48 1.67", "W 2.24 8.36 1.82", "W 2.24 0.04 2.07", "W 4.48 6.77 2.28", "W 2.24 13.49 2.43", "W 2.24 5.18 2.83", "W 4.48 11.92 2.91", "W 4.48 3.70 3.20", "W 2.24 10.47 3.34", "W 2.24 2.21 3.71", "W 4.48 8.94 3.84", "W 4.48 0.70 4.18", "W 2.24 7.44 4.39", "W 4.48 14.14 4.64", "W 4.48 5.91 4.88", "W 2.24 12.64 5.05", "W 2.24 4.39 5.37", "W 4.48 11.12 5.50", "W 4.48 2.88 5.86", "W 2.24 9.60 5.99", "W 2.24 1.38 6.32", "W 4.48 8.08 6.48", "W 2.24 14.81 6.79", "W 2.24 6.56 7.01", "W 4.48 13.30 7.21", "W 4.48 5.05 7.50", "W 2.24 11.78 7.63", "W 2.24 3.55 8.01", "W 4.48 10.28 8.10", "W 4.48 2.05 8.48", "W 2.24 8.74 8.60", "W 2.24 0.54 8.97", "W 4.48 7.24 9.11", "W 2.24 13.99 9.34", "W 2.24 5.73 9.68", "W 4.48 12.43 9.79", "W 4.48 4.24 10.15", "W 2.24 10.92 10.19", "W 2.24 2.75 10.57", "W 4.48 9.50 10.59", "W 4.48 1.19 11.21", "W 2.24 7.92 11.29", "W 4.48 14.53 11.61", "W 4.48 6.40 11.65", "W 2.24 12.97 11.70", "W 4.48 8.82 12.96", "W 2.24 2.03 12.97", "W 2.24 10.37 12.99", "W 4.48 3.60 13.01", "W 4.48 11.95 13.35", "W 2.24 5.14 13.47", "W 2.24 13.47 14.11", "W 4.48 6.59 14.25", "W 4.48 14.91 14.51", "W 2.24 8.18 14.72", "W 4.48 1.46 14.87", "W 4.48 9.76 15.27", "W 2.24 3.02 15.35", "W 2.24 11.25 15.64", "W 4.48 4.48 15.78", "W 4.48 12.74 16.15", "W 2.24 6.01 16.28", "W 2.24 14.24 16.62", "W 4.48 7.51 16.83", "W 2.24 0.80 17.07", "W 2.24 9.04 17.32", "W 4.48 2.31 17.49", "W 4.48 10.56 17.81", "W 2.24 3.83 17.94", "W 2.24 12.07 18.30", "W 4.48 5.34 18.42", "W 4.48 13.57 18.76", "W 2.24 6.86 18.92", "W 4.48 0.13 19.22", "W 4.48 8.38 19.44", "W 2.24 1.65 19.65", "W 2.24 9.89 19.94", "W 4.48 3.17 20.07", "W 4.48 11.40 20.45", "W 2.24 4.67 20.53", "W 2.24 12.90 20.92", "W 4.48 6.21 21.04", "W 4.48 14.41 21.41", "W 2.24 7.71 21.55", "W 4.48 0.96 21.78", "W 4.48 9.22 22.12", "W 2.24 2.52 22.23", "W 2.24 10.71 22.59", "W 4.48 4.03 22.63", "W 4.48 12.20 23.00", "W 2.24 5.45 23.03", "W 2.24 13.76 23.64", "W 4.48 7.03 23.73", "W 2.24 0.42 24.05", "W 2.24 8.55 24.08", "W 4.48 1.98 24.14"]}, "run_times": ["search for the boundary's low forms, on the learned potential NEP89 (in LAMMPS) and the learned potential PET-MAD, 2 runs: 1,162 to 1,254 s each on 16 vCPUs (AMD EPYC).", "r²SCAN relaxation of the bulk, in our DFT code (1 atoms): 18 s on 16 vCPUs (AMD EPYC).", "r²SCAN relaxation of one form of the boundary, with single points of it and of the perfect crystal, in our DFT code, 4 runs (210 to 214 atoms): 1,494 to 1,604 s each on 32 vCPUs (AMD EPYC 9755, Intel Xeon).", "r²SCAN relaxation of one form of the boundary, with single points of it and of the perfect crystal, in our DFT code, 3 runs (102 to 106 atoms): 575 to 933 s each on 16 vCPUs (AMD EPYC 9755, Intel Xeon).", "r²SCAN single points of the bicrystal and the perfect crystal, in our DFT code, 3 runs (102 to 214 atoms): 1,138 to 8,253 s each on 32 vCPUs (AMD EPYC, Intel Xeon).", "search for the weakest cut, on the learned potential PET-MAD (102 atoms): 184 s on 16 vCPUs (AMD EPYC).", "r²SCAN relaxation and single point of the cleaved cell, in our DFT code, 2 runs (102 atoms): 1,350 to 3,314 s each on 32 vCPUs (AMD EPYC, Intel Xeon).", "PBEsol relaxation of the bulk, in our DFT code (1 atoms): 13 s on 16 vCPUs (AMD EPYC).", "PBEsol single points of the bicrystal and the perfect crystal, in our DFT code (102 atoms): 646 s on 16 vCPUs (AMD EPYC).", "PBEsol single point of the cleaved cell, in our DFT code (102 atoms): 810 s on 32 vCPUs (Intel Xeon).", "RPBE relaxation of the bulk, in our DFT code (1 atoms): 14 s on 16 vCPUs (AMD EPYC).", "RPBE single points of the bicrystal and the perfect crystal, in our DFT code (102 atoms): 2,321 s on 16 vCPUs (Intel Xeon).", "RPBE single point of the cleaved cell, in our DFT code (102 atoms): 509 s on 32 vCPUs (AMD EPYC).", "search for the perfect crystal's weakest flat cut, on the learned potential PET-MAD (59 atoms): 31 s on 8 vCPUs (AMD EPYC).", "r²SCAN relaxation and single point of the cleaved cell, in our DFT code (59 atoms): 1,126 s on 16 vCPUs (Intel Xeon)."]}